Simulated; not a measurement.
{"formula": "CaPt6B4", "space_group": "P-3m1", "property": "optical response and colour of a metal", "method": {"name": "r²SCAN", "program": "dft", "known_error": "In our tests on 21 metals, its reflectance near 633 nm missed the measured one by 4 percentage points in the median, but by 19 to 28 in copper, TiN and AuAl₂, and in an earlier test by 38 in VN."}, "notes": ["The spectrum is that of independent particles, without local fields or spin–orbit coupling. The free electrons' damping isn't calculated, but taken as 0.1 eV. The transitions between bands are smeared by 0.1 eV, and their lifetimes, which would smooth peaks and dips, are left out.", "A reflectance is a flat surface's at normal incidence, and the colour is that of its mirror reflection in daylight. They and ε are means over polarisations. The film is free-standing and has that mean ε, and the sunlight is AM1.5G. The sphere is far smaller than the wavelength, and a value for a range is a mean over photon energy.", "The lowest plasmon is taken as the first energy at which ε₁ rises through zero with an ε₂ under 2, or under 5 if that zero is sharp. The strongest peak of energy loss can lie far higher. Over 8 eV ε₁ often grazes zero, so the plasmon can be many eV wide, and another zero could have counted. Its energy hasn't been tested against measurement."], "structure": {"cell": {"a": 6.09, "c": 5.302}, "sites": [["Ca", "1a", 0, 0, 0], ["Pt", "6i", 0.4833, 0.5167, 0.2504], ["B", "2d", "1/3", "2/3", 0.5694], ["B", "2d", "1/3", "2/3", 0.9283]], "relaxed_in": "r²SCAN", "starting_structure": "a calculated one from the Materials Project"}, "values": {"unscreened_plasma_energy_of_free_electrons_eV": 4.26, "polarisation_of_plasmon_and_onset": "none, as they are those of the mean ε", "lowest_plasmon_eV": 15.93, "interband_onset_eV": null, "reflectance_percent": {"450 nm": 38, "550 nm": 42, "633 nm": 52, "650 nm": 53}, "permittivity_at_633_nm": {"ε1": -5.4, "ε2": 16}, "interband_ε2": {"0.5 eV": 34, "0.75 eV": 16, "1 eV": 14, "1.25 eV": 14, "1.5 eV": 18, "2 eV": 14, "3 eV": 9.4, "5 eV": 7.1}, "plasmonic_quality_−ε1/ε2_at_633_nm": 0.35, "colour_CIELAB": {"L*": 72, "a*": 5, "b*": 6, "C*": 8}, "sunlight_absorbed_by_an_opaque_piece_percent": 47, "daylight_through_a_10_nm_film_percent": 39, "width_of_hyperbolic_range_eV": 0.0, "absorption_of_a_small_sphere_in_water_um2_per_um3": {"400 to 700 nm": 19, "700 to 1350 nm": 8.6}, "mean_interband_ε2_from_800_to_2500_nm": 17}, "ground_state": {"method": "r²SCAN", "program": "dft", "energy_above_hull_meV_per_atom": 84, "magnetic_order": "none"}, "notes_on_the_results": {"notes": ["The free electrons' plasma energy is 4.26 eV (4.2 across c and 4.3 along c). The mean ε₁ first rises through zero at 1.18 eV, but with an ε₂ of 15 that is too damped to count as a plasmon. The lowest zero that is sharp, or has little loss, is the plasmon at 15.93 eV.", "Up to 8 eV, the mean ε₂ of the transitions between bands has a local peak of 21 at 1.7 eV. It is already over 1 at 0.3 eV, the lowest energy that is looked at, so no onset is given. A clear window, in which it stays under 1 just above the plasmon, is looked for only where the plasmon lies under 5 eV.", "At 633 nm, by axis, ε is −8.7 + 21i across c and 1.1 + 5.7i along c. Depending on the polarisation, it reflects 63% across c and 29% along c, a contrast of 34 points.", "Between 0.5 and 5 eV, a small sphere of it in water absorbs with its most prominent peak at 1.57 eV, where its cross-section for each volume is 16 μm² per μm³ and ε is −3.1 + 4.5i for the polarisation that absorbs most. By 5 eV that cross-section has risen further, to 44. The sphere's plasmon needs ε₁ near −3.5 and a small ε₂.", "From 1.78 eV to 2.79 eV, ε₁ is negative for one polarisation and positive for another, and that is the widest of several such stretches. But to count as hyperbolic it has to be larger in size than ε₂ in both, and no such range is 0.05 eV wide. Within that stretch it comes nearest at 2.07 eV, where ε is −7.0 + 15i across c and 2.3 + 5.0i along c."]}, "run_times": {"this_property": ["r²SCAN single point with independent-particle optics (11 atoms, 384 k-points, 153 bands, k·p interpolation between the k-points): 2.6 min on 4 vCPUs (Intel Xeon)."]}}